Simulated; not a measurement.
{"formula": "Nb2V3Ni", "space_group": "R-3m", "property": "relaxed structure and formation energy", "method": {"name": "r²SCAN", "program": "dft", "known_error": "On alloys and other crystals with few anions or none in our tests, it missed measured formation enthalpies by 0.05 eV per atom and volumes by 1.5% on average. Its competing phases and elements may have used any of our builds. Put on one zero, their energies agreed within 0.13 meV per atom in nine of ten, but about one magnetic run in fifty ended in another state."}, "notes": ["A learned potential took the relaxation's first steps, and DFT finished it. No distortion of lower symmetry was looked for, except any that an order of spins or orbitals brings, so the crystal may be unstable against one.", "The hull is built from a list of measured and predicted phases of these elements, in the same method. Most of those were relaxed by a learned potential and then loosely by DFT, which in a few left the potential's cell as it was.", "In our tests the cohesive energies of 22 transition metals missed by 0.4 eV per atom on average, and a compound carries its elements' errors in proportion.", "The states at the Fermi level are averaged over about 0.1 eV.", "The formation energy is relative to bcc Nb, bcc V and ferromagnetic fcc Ni."], "values": {"formation_energy_eV_per_atom": -0.101, "energy_above_hull_meV_per_atom": 42, "cohesive_energy_eV_per_atom": 5.36, "band_gap_eV": 0.0, "states_at_fermi_level_per_eV_per_atom": 1.09, "unenhanced_sommerfeld_coefficient_mJ_per_K2_per_mol_of_atoms": 2.57, "density_g_per_cm3": 7.6, "volume_Å3_per_atom": 14.47, "magnetic_order": "none", "dimensions_of_bonding": 3, "is_polar": false, "nearest_neighbours_Å": {"V–V": 2.45, "V–Ni": 2.52, "Nb–Ni": 2.87}, "neighbours": {"Nb": "3 Ni at 2.87 Å, 9 V at 2.93 Å and 4 Nb (3 at 2.99 and 1 at 3.20 Å)", "V": "4 V at 2.45 Å, 2 Ni at 2.52 Å and 6 Nb at 2.93 Å [icosahedron]", "Ni": "6 V at 2.52 Å and 6 Nb at 2.87 Å [icosahedron]"}, "lowest_mixture_of_other_formulas": [{"formula": "Nb8V13Ni3", "space_group": "Pmm2", "share_of_atoms": 0.667, "formation_energy_eV_per_atom": -0.132, "structure_is_from": "our own calculations"}, {"formula": "Nb4V5Ni3", "space_group": "P-6m2", "share_of_atoms": 0.333, "formation_energy_eV_per_atom": -0.167, "structure_is_from": "our own calculations"}], "energy_above_that_mixture_meV_per_atom": 42}, "structure": {"cell": {"a": 4.909, "c": 12.487}, "sites": [["Nb", "6c", 0, 0, 0.3719], ["V", "9d", 0.5, 0, 0.5], ["Ni", "3a", 0, 0, 0]], "relaxed_in": "r²SCAN", "before_relaxation": {"source": "a calculated one from the Alexandria database", "space_group": "R-3m", "cell": {"a": 4.935, "c": 12.57}, "sites": [["Nb", "6c", 0, 0, 0.3719], ["V", "9d", 0.5, 0, 0.5], ["Ni", "3a", 0, 0, 0]]}}, "notes_on_the_results": {"notes": ["Another structure of this formula, one built by analogy with a form of Nb₂Mn₃Ni, in space group P6_3/mmc, lies 20 meV per atom below the crystal. That structure has a formation energy of −0.121 eV per atom and 14.5 Å³ per atom, and is listed with 12 atoms in its primitive cell. On its own mesh of k-points, that structure's gap is zero in r²SCAN.", "No lower state came from starting with parallel or opposed spins."]}, "run_times": {"relaxation_and_ground_state": ["The learned potential PET-OMat, first guess at the structure, which DFT may not use (6 atoms): 12 s on 4 vCPUs (Intel Xeon).", "r²SCAN single point, 12 runs: from 6 s (6 atoms, 7×7×7 k-mesh, light settings) to 24 s (12 atoms, 196 k-points, spin-polarised, light settings) on 4 vCPUs (Intel Xeon), summing to 2.3 min.", "r²SCAN single point, 5 runs (12 atoms, spin-polarised, light settings): from 11 s (196 k-points) to 30 s (256 k-points) on 16 vCPUs, summing to 94 s.", "r²SCAN relaxation (6 atoms, 432 k-points, 4 steps): 11 s on 4 vCPUs (Intel Xeon).", "r²SCAN single point with band energies (6 atoms, 8×8×8 k-mesh, bands at 278 k-points): 12 s on 4 vCPUs (Intel Xeon).", "Together these used 37 vCPU-minutes."]}}